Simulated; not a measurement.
{"formula": "Ba12Pt2Ag5", "space_group": "C2/m", "property": "orbital make-up of the electronic states", "method": {"name": "r²SCAN, with Löwdin's projections of the states", "program": "our DFT code", "known_error": "In our tests on 61 crystals, our DFT code and VASP agreed within 0.05 eV on a centre and 1 point on a share nine times in ten, but another choice of orbitals often changes a share by 10 to 60% of itself, and typically moves a centre by 0.1 eV, or by 0.3 for an early metal's d and 0.7 for a metal's p."}, "notes": ["Our DFT code projects the states on free atoms' orbitals, made orthogonal by Löwdin's method, and our own script averages over energy, so counts and shares are approximate.", "A shell's centre is the mean energy of the middle 80% of its filled states, over all its element's atoms, and its marks are the means around their 10% and 90% points. Its count includes its share of the bonds, so a formally empty shell has one too.", "Energies are from the Fermi level, and states are counted down to −12 eV, or −17 for Ba 5p. A shell may have gaps between its marks, so its centre is a mean and needn't be a level. Weight in a distant band can pull a mark far out, and the centre too.", "Densities of states are of both spins, and are converged to about 5%, except beside narrow peaks and in dips. Those at the Fermi level are averaged over about 0.1 eV, so beside a steep edge they take in its tail.", "The rest of the states lies in shells that aren't named, such as most elements' outer s, or in no orbital, as between the atoms. Most metals' empty p shells aren't projected on, so their neighbours' counts and shares take in part of that weight.", "The empty d shell of Ba is projected on for the shares, and not for the counts.", "The d shell of Ba is wide enough to take in part of the neighbours' states, so its weight at the Fermi level can be too high.", "These states are calculated without spin–orbit coupling, which would split Ba 5p and Pt 5d."], "values": {"filled_shells": {"Ba 5p": {"electrons_per_atom": 6.0, "centre_eV": -14.57, "lower_mark_eV": -14.9, "upper_mark_eV": -14.2}, "Pt 5d": {"electrons_per_atom": 9.5, "centre_eV": -3.21, "lower_mark_eV": -3.4, "upper_mark_eV": -3.0}, "Ag 4d": {"electrons_per_atom": 9.9, "centre_eV": -5.02, "lower_mark_eV": -5.2, "upper_mark_eV": -4.9}}, "states_at_the_fermi_level_per_eV_per_atom": 0.68, "mean_states_per_eV_per_atom_in_ranges_from_the_fermi_level": {"−1.5 to 0 eV": 0.53, "−0.3 to 0 eV": 0.59, "0 to 0.3 eV": 1.0, "0 to 1.5 eV": 1.34}, "shares_at_the_fermi_level_percent": {"Ba 5d": 69, "Pt 5d": 1, "Ag 4d": 1, "the rest": 30}, "states_at_the_fermi_level_per_eV_per_atom_of_its_element": {"Ba 5d": 0.74, "Pt 5d": 0.054, "Ag 4d": 0.014}}, "structure": {"cell": {"a": 18.896, "b": 8.924, "c": 10.643, "beta": 106.02}, "sites": [["Ba", "4i", 0.0109, 0, 0.8098], ["Ba", "4i", 0.4978, 0, 0.2085], ["Ba", "8j", 0.1484, 0.247, 0.5648], ["Ba", "8j", 0.1698, 0.2629, 0.0974], ["Pt", "4g", 0, 0.2554, 0], ["Ag", "2c", 0, 0, 0.5], ["Ag", "4i", 0.3014, 0, 0.64], ["Ag", "4i", 0.3112, 0, 0.1634]], "relaxed_in": "r²SCAN", "starting_structure": "a calculated one from the Alexandria database"}, "ground_state": {"method": "r²SCAN", "program": "our DFT code", "energy_above_hull_meV_per_atom": 51, "magnetic_order": "none"}, "notes_on_the_results": {"notes": ["Within 1.5 eV of the Fermi level the density of states, per eV and atom and averaged over about 0.1 eV, is highest (1.60) at +1.15 eV. Unaveraged, it is under 0.002, as in a gap or a very light band, from about −2.38 to −1.28 eV."]}, "run_times": {"this_property": ["Our DFT code, r²SCAN single point with density of states, 2 runs (19 atoms, 100 k-points, 448-point k-mesh for the density of states): 4.5 to 5.5 min each on 16 vCPUs (Intel Xeon).", "Of these, the runs added for the analysis of the shells (methods run: r²SCAN) used 73 vCPU-minutes.", "Of these, the runs added for the analysis of the Fermi level (methods run: r²SCAN) used 89 vCPU-minutes.", "A calculation may also rest on runs that weren't added for it."]}}